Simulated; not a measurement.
{"formula": "CaAlF5", "space_group": "P2_1/c", "property": "relaxed structure and formation energy", "method": {"name": "r²SCAN", "program": "dft", "known_error": "On oxides and halides in our tests, it missed measured formation enthalpies by 0.07 eV per atom and volumes by 1% on average. Its competing phases and elements may have used any of our builds. Put on one zero, their energies agreed within 0.13 meV per atom in nine of ten, but about one magnetic run in fifty ended in another state."}, "notes": ["A learned potential took the relaxation's first steps, and DFT finished it. No distortion of lower symmetry was looked for, except any that an order of spins or orbitals brings, so the crystal may be unstable against one.", "The hull is built from a list of measured and predicted phases of these elements, in the same method. Most of those were relaxed by a learned potential and then loosely by DFT, which in a few left the potential's cell as it was.", "A label such as F1 counts that element's sites, in the structure's order.", "The formation energy is relative to fcc Ca, fcc Al and F₂ molecules.", "The gap of a halide in r²SCAN is typically 25 to 35% too narrow, by our tests."], "caution": "Some of these results are doubtful; see the notes after them.", "values": {"formation_energy_eV_per_atom": -4.023, "energy_above_hull_meV_per_atom": 7, "cohesive_energy_eV_per_atom": 5.46, "band_gap_eV": 8.22, "gap_is_direct": true, "least_direct_gap_eV": 8.22, "density_g_per_cm3": 2.99, "volume_Å3_per_atom": 12.87, "magnetic_order": "none", "dimensions_of_bonding": 3, "is_polar": false, "nearest_neighbours_Å": {"Al–F": 1.75, "Ca–F": 2.2}, "neighbours": {"Ca": "7 F at 2.20 to 2.52 Å", "Al": "6 F at 1.75 to 1.87 Å [AlF₆ octahedron, angles 85 to 95°]", "F1 and F2": "1 Al at 1.81 to 1.84 Å and 2 Ca at 2.29 to 2.33 Å", "F3 and F5": "1 Al at 1.75 Å and 1 Ca at 2.20 to 2.21 Å", "F4": "2 Al at 1.87 Å (155° apart) and 1 Ca at 2.52 Å"}, "shortest_distances_of_other_pairs_Å": {"Ca–Al": 3.43, "Al–Al": 3.65, "Ca–Ca": 3.65}, "lowest_mixture_of_other_formulas": [{"formula": "AlF3", "space_group": "R-3c", "share_of_atoms": 0.571, "formation_energy_eV_per_atom": -3.87, "structure_is_from": "the Materials Project"}, {"formula": "CaF2", "space_group": "Fm-3m", "share_of_atoms": 0.429, "formation_energy_eV_per_atom": -4.245, "structure_is_from": "the Materials Project"}], "energy_above_that_mixture_meV_per_atom": 7}, "measured": ["Measured on CaAlF5 (C2/c): volume 13.09 Å³/atom (diffraction)."], "structure": {"cell": {"a": 5.334, "b": 9.83, "c": 7.305, "beta": 109.8}, "sites": [["Ca", "4e", 0.0297, 0.0199, 0.2552], ["Al", "4e", 0.3952, 0.247, 0.5996], ["F", "4e", 0.1182, 0.1265, 0.5562], ["F", "4e", 0.1518, 0.1184, 0.0089], ["F", "4e", 0.3418, 0.6383, 0.3616], ["F", "4e", 0.3634, 0.212, 0.341], ["F", "4e", 0.3879, 0.6092, 0.8159]], "relaxed_in": "r²SCAN", "before_relaxation": {"source": "a calculated one from the Materials Project", "space_group": "P2_1/c", "cell": {"a": 5.335, "b": 9.842, "c": 7.291, "beta": 109.75}, "sites": [["Ca", "4e", 0.0298, 0.0202, 0.2553], ["Al", "4e", 0.3945, 0.2473, 0.5992], ["F", "4e", 0.1189, 0.1265, 0.5569], ["F", "4e", 0.1497, 0.1193, 0.0077], ["F", "4e", 0.3445, 0.6371, 0.3631], ["F", "4e", 0.3628, 0.2116, 0.3406], ["F", "4e", 0.387, 0.6103, 0.8159]]}}, "notes_on_the_results": {"notes": ["Through its 7 F, Ca shares edges with 2 Ca and 2 Al, and corners with 4 Al. Through its 6 F, Al shares edges with 2 Ca, and corners with 4 Ca and 2 Al (Al–F–Al 155°).", "Another structure of this formula, a measured one (COD 1000300) in space group C2/c, lies 2 meV per atom below the crystal, which counts as a tie, and has nearly the same volume.", "The relaxed crystal is itself among the listed phases, one from the Materials Project, and the Materials Project or the COD lists a sample in its space group.", "No moments survive from a start with parallel spins.", "The band gap is direct, at Γ."]}, "run_times": {"relaxation_and_ground_state": ["r²SCAN single point, 2 runs (28 atoms): 10 s (36 k-points, spin-polarised) and 18 s (120 k-points) on 16 vCPUs.", "r²SCAN relaxation (28 atoms, 36 k-points, 5 steps): 11 s on 16 vCPUs (AMD EPYC).", "r²SCAN single point with band energies (28 atoms, 36 k-points, bands at 76 k-points): 26 s on 16 vCPUs (AMD EPYC).", "r²SCAN single point with band energies (28 atoms, 36 k-points, bands at 5 k-points): 21 s on 4 vCPUs (AMD EPYC).", "Together these used 19 vCPU-minutes."]}}